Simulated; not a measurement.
{"formula": "AuSbS3", "space_group": "P2_1/c", "property": "band gap under pressure", "method": {"name": "r²SCAN+rVV10, from cells of slightly less and more volume with the shape and atoms relaxed, at 0 K", "program": "dft", "known_error": "In our tests of r²SCAN on nine mostly stiff crystals without moments, the gap's dE/d ln V was on average 1.0 eV from the measured one and its dE/dP 7 meV per GPa, though a soft crystal's error per GPa can be many times that."}, "notes": ["Its molecules, chains or layers are only weakly bound to one another, so the modulus, and any slope per GPa, is rough.", "The slopes leave out spin–orbit coupling, which can change them.", "The remaining notes are on the crystal's structure and ground state.", "Without spin–orbit coupling, a narrow gap in r²SCAN+rVV10 of a compound of Sb, Te, Hg or Tl can be too wide as well as too narrow."], "values": {"gap_slope_with_pressure_meV_per_GPa": null, "gap_slope_with_log_volume_eV": null, "least_direct_gap_slope_with_log_volume_eV": 1.86, "hydrostatic_bulk_modulus_GPa": 16.6}, "structure": {"cell": {"a": 8.609, "b": 6.119, "c": 11.309, "beta": 119.13}, "sites": [["Au", "4e", 0.0942, 0.229, 0.1038], ["Sb", "4e", 0.2785, 0.7225, 0.2757], ["S", "4e", 0.0126, 0.0321, 0.3298], ["S", "4e", 0.1989, 0.5964, 0.5476], ["S", "4e", 0.38, 0.1412, 0.7508]], "relaxed_in": "r²SCAN+rVV10", "starting_structure": "a calculated one from the Alexandria database"}, "ground_state": {"method": "r²SCAN+rVV10", "program": "dft", "energy_above_hull_meV_per_atom": 88, "band_gap_eV": 0.89, "band_gap_with_spin_orbit_eV": 0.91, "magnetic_order": "none"}, "notes_on_the_results": {"notes": ["With 2% less and more volume (steps of 0.02 in ln V), and the shape and atoms relaxed, the pressure changes by +0.35 and −0.31 GPa, which is a bulk modulus of 16.6 GPa. Each 1% of volume changes a by 0.29%, b by 0.13% and c by 0.58%, and the angles too.", "The r²SCAN+rVV10 gap changes by −50 meV when squeezed and by +40 meV when stretched. Those make no single slope, as the top of the valence bands moves to another k-point when squeezed. The squeezed side alone gives a dE/d ln V of 2.51 eV and the stretched side 2.01, and neither counts as a result.", "The least direct gap changes by −37 meV when squeezed and by +38 meV when stretched, so its dE/d ln V is 1.86 eV and its dE/dP is −112.3 meV per GPa."]}, "run_times": {"this_property": ["r²SCAN+rVV10 relaxation in a fixed cell, 7 runs (20 atoms, 72 k-points): from 19 s (1 step) to 69 s (6 steps) on 16 vCPUs (Intel Xeon), summing to 5.0 min.", "r²SCAN+rVV10 single point with band energies, 3 runs (20 atoms): from 24 s (50 k-points, bands at 43 k-points) to 27 s (50 k-points, bands at 44 k-points) on 16 vCPUs (Intel Xeon), summing to 77 s.", "Together these used 1.7 vCPU-hours."]}}